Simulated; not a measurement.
{"formula": "Ba3Al3N5", "space_group": "P-1", "property": "electric field gradients and quadrupole couplings", "method": {"name": "r²SCAN", "program": "dft", "known_error": "In our tests on 74 crystals, 83 quadrupole couplings of various elements lay typically 10% from the measured ones, and within 25% four times in five, though small ones can be far off."}, "notes": ["The gradients are for atoms at rest. Vzz is the tensor's principal value of largest size. A coupling is the size of eQVzz/h, for the isotope's tabulated quadrupole moment Q (Stone, IAEA, INDC(NDS)-0833, 2021). A site's number counts its element's sites in the structure's order.", "The remaining notes are on the crystal's structure and ground state.", "The gap in r²SCAN is typically 20 to 30% too narrow, by our tests."], "caution": "Some of these results are doubtful; see the notes after them.", "values": {"sites": {"Ba1": {"Vzz_1e21_V_per_m2": -24.9, "asymmetry": 0.94, "isotope": "137Ba", "quadrupole_coupling_size_MHz": 142, "highest_NQR_line_MHz": 80.9}, "Ba2": {"Vzz_1e21_V_per_m2": 14.9, "asymmetry": 0.59, "isotope": "137Ba", "quadrupole_coupling_size_MHz": 85.0, "highest_NQR_line_MHz": 44.9}, "Ba3": {"Vzz_1e21_V_per_m2": 23.2, "asymmetry": 0.72, "isotope": "137Ba", "quadrupole_coupling_size_MHz": 133, "highest_NQR_line_MHz": 71.8}, "Al1": {"Vzz_1e21_V_per_m2": 1.88, "asymmetry": 0.92, "Vzz_axis": "at 86° to its shortest bond (to N)", "isotope": "27Al", "quadrupole_coupling_size_MHz": 6.65, "highest_NQR_line_MHz": 1.78}, "Al2": {"Vzz_1e21_V_per_m2": -1.56, "asymmetry": 0.93, "Vzz_axis": "at 28° to its shortest bond (to N)", "isotope": "27Al", "quadrupole_coupling_size_MHz": 5.52, "highest_NQR_line_MHz": 1.48}, "Al3": {"Vzz_1e21_V_per_m2": -1.57, "asymmetry": 0.41, "Vzz_axis": "at 30° to its shortest bond (to N)", "isotope": "27Al", "quadrupole_coupling_size_MHz": 5.57, "highest_NQR_line_MHz": 1.62}, "N1": {"Vzz_1e21_V_per_m2": -1.61, "asymmetry": 0.97, "isotope": "14N", "quadrupole_coupling_size_MHz": 0.793, "highest_NQR_line_MHz": 0.788}, "N2": {"Vzz_1e21_V_per_m2": 1.99, "asymmetry": 0.4, "isotope": "14N", "quadrupole_coupling_size_MHz": 0.986, "highest_NQR_line_MHz": 0.837}, "N3": {"Vzz_1e21_V_per_m2": -1.69, "asymmetry": 0.2, "isotope": "14N", "quadrupole_coupling_size_MHz": 0.837, "highest_NQR_line_MHz": 0.671}, "N4": {"Vzz_1e21_V_per_m2": 2.2, "asymmetry": 0.31, "isotope": "14N", "quadrupole_coupling_size_MHz": 1.09, "highest_NQR_line_MHz": 0.903}, "N5": {"Vzz_1e21_V_per_m2": -2.38, "asymmetry": 0.69, "isotope": "14N", "quadrupole_coupling_size_MHz": 1.18, "highest_NQR_line_MHz": 1.09}}}, "structure": {"cell": {"a": 5.876, "b": 7.566, "c": 8.786, "alpha": 108.76, "beta": 100.74, "gamma": 96.78}, "sites": [["Ba", "2i", 0.1625, 0.1581, 0.217], ["Ba", "2i", 0.1647, 0.3558, 0.882], ["Ba", "2i", 0.3096, 0.9285, 0.6107], ["Al", "2i", 0.1966, 0.47, 0.5806], ["Al", "2i", 0.4017, 0.6077, 0.2933], ["Al", "2i", 0.4157, 0.8195, 0.9772], ["N", "2i", 0.1317, 0.5475, 0.39], ["N", "2i", 0.2806, 0.0154, 0.9223], ["N", "2i", 0.3142, 0.7185, 0.1314], ["N", "2i", 0.3189, 0.2438, 0.5448], ["N", "2i", 0.4361, 0.6115, 0.7812]], "relaxed_in": "r²SCAN", "starting_structure": "a calculated one from the Materials Project"}, "ground_state": {"method": "r²SCAN", "program": "dft", "energy_above_hull_meV_per_atom": 42, "magnetic_order": "none"}, "notes_on_the_results": {"notes": ["By Löwdin's projections, Al1's p orbital along the axis of Vzz holds 0.48 electrons, and the two across it 0.50 each on average; Al2's p orbital along the axis of Vzz holds 0.48 electrons, and the two across it 0.50 each on average; Al3's p orbital along the axis of Vzz holds 0.50 electrons, and the two across it 0.49 each on average. These counts move charge from anions to cations, so they compare only between sites with like neighbours, and to about 0.03 electron. In our tests an imbalance of under 0.2 electron followed the gradient poorly.", "Where the asymmetry is near 1, Vzz's sign and axis say little."]}, "run_times": {"this_property": ["r²SCAN single point with electric field gradients (22 atoms, 112 k-points): 13 s on 16 vCPUs (AMD EPYC).", "r²SCAN single point (22 atoms, 112 k-points): 15 s on 16 vCPUs (AMD EPYC).", "Together these used 7.5 vCPU-minutes."]}}